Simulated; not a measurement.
{"formula": "HfPt2Cu", "space_group": "Pmmn", "property": "electric field gradients and quadrupole couplings", "method": {"name": "r²SCAN", "program": "dft", "known_error": "These runs use's own PAW data, which differ from the ground state's."}, "notes": ["The gradients are for atoms at rest. Vzz is the tensor's principal value of largest size. A coupling is the size of eQVzz/h, for the isotope's tabulated quadrupole moment Q (Stone, IAEA, INDC(NDS)-0833, 2021).", "Spin–orbit coupling is left out, which can move the gradients at and beside Hf and Pt. In our tests it moved some heavy elements' by next to nothing, and Bi's in Bi₂Se₃ by over half.", "We haven't compared a gradient at Pt with measurement, so the known error doesn't cover it."], "caution": "Some of these results are doubtful; see the notes after them.", "structure": {"origin_choice": 2, "cell": {"a": 4.577, "b": 5.578, "c": 4.854}, "sites": [["Hf", "2a", 0.25, 0.25, 0.1625], ["Pt", "4e", 0.25, 0.0006, 0.6795], ["Cu", "2b", 0.25, 0.75, 0.1888]], "relaxed_in": "r²SCAN", "starting_structure": "a calculated one from the Alexandria database"}, "values": {"sites": {"Hf": {"Vzz_1e21_V_per_m2": 9.71, "asymmetry": 0.1, "isotope": "177Hf", "quadrupole_coupling_size_MHz": 791, "highest_NQR_line_MHz": 169}, "Pt": {"Vzz_1e21_V_per_m2": -10.8, "asymmetry": 0.38, "Vzz_axis": "at 73° to its shortest bond (to Hf)"}, "Cu": {"Vzz_1e21_V_per_m2": 4.1, "asymmetry": 0.02, "isotope": "63Cu", "quadrupole_coupling_size_MHz": 21.8, "highest_NQR_line_MHz": 10.9}}}, "ground_state": {"method": "r²SCAN", "program": "dft", "energy_above_hull_meV_per_atom": 0, "magnetic_order": "none"}, "notes_on_the_results": {"notes": ["By Löwdin's projections in the DFT code, Pt's d orbitals hold 8.99 electrons, and dxy + dx²−y² − (dxz + dyz)/2 − dz² is +0.04, with z along the axis of Vzz. These counts move charge from anions to cations, so they compare only between sites with like neighbours, and to about 0.03 electron. A positive imbalance makes Vzz more positive, but uneven p orbitals, which aren't counted, often outweigh it.", "The gradient at Pt is what is left of large parts that cancel.", "At Hf and Cu, a coarser mesh of k-points may change the gradient by up to a quarter, or by 0.04 × 10²¹ V/m² where it is small."]}, "run_times": {"this_property": ["r²SCAN single point with electric field gradients (8 atoms, 3,120 k-points): 2.3 min on 4 vCPUs (Intel Xeon).", "r²SCAN single point with electric field gradients on a coarser k-mesh as a check (8 atoms, 1,440 k-points): 69 s on 4 vCPUs (Intel Xeon).", "r²SCAN single point (8 atoms, 756 k-points): 2.0 min on 4 vCPUs (Intel Xeon).", "Together these used 22 vCPU-minutes."]}}